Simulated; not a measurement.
{"formula": "Pb2SnAs2S6", "space_group": "P-3", "property": "refractive index and optical absorption", "method": {"name": "r²SCAN+rVV10 by independent particles, moved to HSE06's gap, without excitons, local fields, phonons or spin–orbit coupling", "program": "dft", "known_error": "In our tests on 54 crystals with direct gaps over 1.2 eV, it missed the refractive index measured below the gap by 3% on average, while Abbe numbers were about a quarter too high, and absorption near the edge was often only half the measured."}, "notes": ["Local fields, which are strong in a molecule or a molecular ion, would lower the index most along its bonds, and can halve the birefringence. If p, d or f levels of Pb form a band edge, spin–orbit coupling mixes them, which can shrink the spread between polarisations.", "The onsets share the error of HSE06's gap. In our tests on 56 compounds of Tl, Pb or Bi, HSE06 without spin–orbit coupling missed the measured gap by 0.5 eV on average, and was usually too wide.", "The remaining notes are on the crystal's structure and ground state.", "Without spin–orbit coupling, the gap in r²SCAN+rVV10 of a compound of Pb, Bi or Po can be far wider than the real one, as it is in PbTe and Bi₂Te₃.", "With spin–orbit coupling a gap in r²SCAN+rVV10 is usually too narrow, so it needn't be nearer the real one than the gap without."], "caution": "Some of these results are doubtful; see the notes after them.", "structure": {"cell": {"a": 6.931, "c": 6.757}, "sites": [["Pb", "2d", "1/3", "2/3", 0.3862], ["Sn", "1a", 0, 0, 0], ["As", "2d", "1/3", "2/3", 0.8959], ["S", "6g", 0.0957, 0.3548, 0.729]], "relaxed_in": "r²SCAN+rVV10", "starting_structure": "a calculated one from the Alexandria database"}, "values": {"refractive_index_at_long_wavelengths": 3.12, "electronic_permittivity": 9.71, "refractive_index_at_589_nm": 3.62, "refractive_index_at_589_nm_by_polarisation": {"across c": 3.76, "along c": 3.35}, "birefringence_at_long_wavelengths": 0.044, "birefringence_at_589_nm": 0.411, "abbe_number": null, "onset_of_direct_absorption_at_1_per_μm_eV": 1.77, "onset_above_band_gap_eV": 0.49, "onset_of_direct_absorption_at_10_per_μm_eV": 1.87, "direct_absorption_at_589_nm_per_μm": 21, "efficiency_of_an_ideal_solar_cell_0.5_μm_thick_by_direct_absorption_percent": 18.4}, "ground_state": {"method": "r²SCAN+rVV10", "program": "dft", "energy_above_hull_meV_per_atom": 78, "magnetic_order": "none"}, "notes_on_the_results": {"notes": ["Every transition is moved up by 0.33 eV, which makes the least direct gap 1.74 eV, as in HSE06. The band gap in HSE06 is 1.28 eV, and without phonons nothing is absorbed between the two.", "The transition across r²SCAN+rVV10's least direct gap, at Γ, is allowed: its Kane energy 2|p|²/m is 1.23 eV, as a mean over polarisations (0.00 across c and 3.7 along c).", "Some polarisation reaches 1 per μm at 1.74 eV, and at 1.82 eV all of them do, a spread of 0.08 eV. By axis, it is first reached at 1.82 eV across c and 1.74 eV along c.", "Up to 9 eV, the mean ε₂, smoothed by 0.1 eV, has peaks of 6.6 at 2.1 eV and 14 at 4.7 eV.", "Light of 589 nm lies above the direct gap, so the index there is the real part of a complex one, which we haven't tested and which can change fast with the wavelength. The mean index doesn't rise from 656 nm to 486, where it is 4.11 and 3.35, so it has no Abbe number.", "Sunlight (AM1.5G) offers 36.2 mA/cm² above the band gap of 1.28 eV, of which a film 500 nm thick on a mirror, with no reflection at its front, absorbs 20.5 by direct transitions. With only the radiative loss of a perfect absorber with that gap, a film's efficiency would be 18.4%. With so indirect a gap a real film also absorbs with a phonon's help, as silicon does, and could be far more efficient.", "Spin–orbit coupling, which is left out, narrows the least direct gap by 0.29 eV, and may move the onsets by as much. A solar cell's efficiency could be far from this one."]}, "run_times": {"this_property": ["HSE06 single point with band energies (11 atoms, 4×4×4 k-mesh, bands at 5 k-points): 40 s on 16 vCPUs (Intel Xeon).", "r²SCAN+rVV10 single point with independent-particle optics (11 atoms, 150 k-points, 106 bands, k·p interpolation between the k-points): 60 s on 4 vCPUs (Intel Xeon).", "r²SCAN+rVV10 single point with independent-particle optics (11 atoms, 150 k-points, 1 k-point for the optics, 17 empty bands): 40 s on 4 vCPUs (Intel Xeon).", "Together these used 17 vCPU-minutes."]}}